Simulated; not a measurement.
{"formula": "Ca6GaN5", "space_group": "P6_3/mcm", "property": "point defect", "of": {"defect": "N vacancy", "site": ["N", "4d", "1/3", "2/3", 0]}, "method": {"name": "HSE06 supercell at one k-point, with the atoms held where r²SCAN left them after a search in PBEsol, and corrected for its size", "program": "VASP 6.6.1, with our DFT code for the band gap and the permittivities, and pydefect 0.10.1 for the correction", "known_error": "Seven anion vacancies' levels were 0.5 eV from measured ones on average."}, "caution": "Some of these results are doubtful; see the notes after them.", "structure": {"cell": {"a": 6.287, "c": 12.131}, "sites": [["Ca", "12k", 0.4099, 0, 0.1228], ["Ga", "2a", 0, 0, 0.25], ["N", "4d", "1/3", "2/3", 0], ["N", "6g", 0.7036, 0, 0.25]], "relaxed_in": "r²SCAN", "starting_structure": "a calculated one from the Materials Project"}, "values": {"host_band_gap_eV": 1.63, "stable_charges": [3, 2, 1, 0], "further_charges_may_be_stable": true, "transition_levels": [{"charges": "+3/+2", "above_valence_band_eV": 0.12, "below_conduction_band_eV": 1.51}, {"charges": "+2/+1", "above_valence_band_eV": 1.15, "below_conduction_band_eV": 0.48}, {"charges": "+1/0", "above_valence_band_eV": 1.6, "below_conduction_band_eV": 0.03, "kind": "shallow donor"}]}, "ground_state": {"method": "r²SCAN", "program": "our DFT code", "energy_above_hull_meV_per_atom": 0, "magnetic_order": "none"}, "notes_on_the_results": {"notes": ["Charges from +3 to +1 were calculated, in a supercell of 72 atoms whose images lie 10.9 Å apart. There, at one mean-value k-point, away from Γ, VASP relaxed six defect structures with PBEsol, and then, with r²SCAN, the best at each charge that the defect held. A relaxation stops, often at its first step in the second functional, once it is predicted to gain under 4 meV more in the first or 8 meV in the second, and that gain is counted. One that runs out of steps may have up to 50 meV left. The size correction (after Kumagai and Oba) uses a static permittivity of 13.4 to 14.7 by axis. Of two sites it is on the one that is lowest at a charge of +3, by 0.81 eV in PBEsol. Its other charges were started only there, and on another site its levels may differ.", "VASP then ran HSE06 on three of the defect's structures and on the perfect cell, with the atoms held. Those are the states that were stable in r²SCAN or might become so, and the hybrid hasn't tested any other charge. The valence-band top is the perfect cell's highest level, moved by r²SCAN's step from its k-point to the true top, and the gap of 1.6 eV is HSE06's by our DFT code.", "As the Fermi level rises through the gap, the defect's charge seems to go from +3 to +2, then +1, then 0. (+3/+2) lies 0.12 eV above the valence-band top and 1.51 eV below the conduction-band bottom. (+2/+1) lies 1.15 eV above the valence-band top and 0.48 eV below the conduction-band bottom. (+1/0) is shallow: no supercell had that charge, and a hydrogen-like model with a calculated band mass of 0.39 free-electron masses binds it by roughly 0.026 eV. No negative state was found to be stable in the gap.", "Counting from the valence-band top, the study from r²SCAN's energies, in the same gap, has (+3/+2) at 0.18 eV; (+2/+1) at 1.22 eV; (+1/0) shallow, about 0.026 eV from the conduction-band bottom by a hydrogen-like model. Not all of that study's levels are settled.", "At a charge of +3, its 6 nearest Ca (at first 2.42 Å away) move about 0.25 Å outwards. At a charge of +2, with one unpaired electron, its 6 nearest Ca (at first 2.42 Å away) move about 0.2 Å outwards. At a charge of +1, its 6 nearest Ca (at first 2.42 Å away) move about 0.15 Å outwards.", "No run was made at a charge of 0, so a deeper state there isn't ruled out. No run was made at a negative charge, since the search stops where PBEsol shows no level of the defect's own for more electrons, so such a state isn't ruled out. That near the valence-band top, and at so high a charge, (+3/+2) may not lie in the gap at all, given the error of the correction for the cell's size. No search was made for a distortion that traps its electron on the host's atoms, and one so light is taken to stay free.", "The study in r²SCAN has these doubts, which the hybrid hasn't tested. A separate search, for the crystal's doping limits, found this defect lower, with a formation energy at the valence-band top of −1.24 eV at a charge of +1, though perhaps on another site. So a stable charge or a level may be missing or wrong here.", "A shallow level's depth isn't the hybrid's own, since the model takes its mass and permittivity from the study in r²SCAN. In the study in r²SCAN, the last hole at a charge of +3 is bound hardly more deeply, if at all, than one that traps itself in the perfect crystal, which gains 0.24 eV with its self-interaction avoided. So it may belong or pass to the host, and that charge may not be stable.", "The remaining notes are on the crystal's structure and ground state.", "At its size, the gap in r²SCAN is typically 20 to 40% too narrow, by our tests, and can be under half the real one."]}, "run_times": {"this_property": ["Our DFT code, r²SCAN single point (24 atoms, 32 k-points): 11 s on 4 vCPUs (AMD EPYC).", "Our DFT code, HSE06 single point with band energies (24 atoms, 75 k-points, bands at 1 k-point): 2.5 min on 16 vCPUs (AMD EPYC).", "Our DFT code, r²SCAN single point with band energies (24 atoms, 75 k-points, bands at 4 k-points): 15 s on 4 vCPUs (AMD EPYC).", "Our DFT code, r²SCAN DFPT Γ-point phonons, permittivity and Born charges with their ground state (24 atoms, 75 k-points, further k-points of its own for the field's response): 82 s on 16 vCPUs (AMD EPYC).", "pydefect, finite-size charge corrections, 12 runs: 2 to 3 s each on 4 vCPUs, summing to 27 s.", "Its runs, timed or not, include those on the perfect crystal, and the semilocal search for the defect's structures."]}}